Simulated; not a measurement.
{"formula": "Ni2AuSn4", "space_group": "R-3m", "property": "phonon spectrum", "method": {"name": "harmonic phonons by finite displacements in r²SCAN", "program": "The DFT code for the forces and phonopy 4.13 for the interpolation, with our own scripts for the force constants and sums", "known_error": "In our tests on crystals that r²SCAN makes metals without moments, the entropy at 298 K was typically 2% from the measured one and at worst 13% too low (13 crystals), the highest optical frequency at Γ, without any longitudinal shift, typically 4% and at worst 14% (14), and the zone's boundary wasn't tested."}, "notes": ["The force constants are from frozen waves at 8 distinct wavevectors, on a superlattice that is at least 16 Å across.", "The electrons are smeared by 0.15 eV, which weakens any anomaly that comes from the Fermi surface.", "The sums over the modes are given whether or not the crystal survives to each temperature, and leave out anharmonicity, thermal expansion and the electrons' part.", "The k-points can move a metal's low modes far: in our tests a denser mesh raised one by half in one metal, and made a large imaginary one real in another.", "An instability that the Fermi surface causes between the calculated wavevectors could be missed, as could a weak one to a uniform strain.", "The Debye temperature is that of a Debye spectrum with the same mean frequency, and can lie far from the usual one, which rests on the sound waves.", "The dispersion's lines are in the reciprocal axes of the conventional cell, and run from Γ up to the wave that doubles the primitive cell. A point with * is interpolated, which is least sure for the lowest branches, and can make a real mode imaginary.", "Wavevectors q are in the reciprocal axes of the conventional cell.", "The values leave out spin–orbit coupling."], "values": {"has_imaginary_modes": false, "highest_frequency_cm-1": 211, "optical_frequencies_at_gamma_cm-1": [64, 64, 66, 66, 111, 112, 130, 131, 131, 131, 131, 151, 190, 190, 195, 195, 198, 202], "frequencies_at_zone_boundary_cm-1": {"q = (0, 0, 3/2)": [37, 37, 39, 39, 73, 77, 78, 78, 121, 123, 123, 133, 138, 138, 154, 189, 189, 195, 196, 196, 208], "q = (1/2, 0, 1/2)": [53, 62, 66, 78, 83, 87, 101, 108, 113, 119, 120, 126, 134, 147, 168, 186, 193, 193, 200, 203, 210], "q = (0, 1/2, 1)": [54, 65, 66, 83, 83, 90, 99, 104, 108, 115, 128, 134, 135, 152, 159, 190, 192, 193, 201, 202, 211]}, "dispersion_cm-1": {"(ζ, 0, 0)": {"ζ = 0": [0, 0, 0, 64, 64, 66, 66, 111, 112, 130, 131, 131, 131, 131, 151, 190, 190, 195, 195, 197, 202], "ζ = 3/8*": [51, 61, 65, 69, 83, 88, 95, 109, 116, 121, 123, 129, 134, 135, 163, 186, 192, 195, 200, 203, 209], "ζ = 3/4": [47, 53, 54, 57, 76, 94, 96, 107, 116, 117, 123, 132, 133, 140, 141, 190, 191, 196, 198, 200, 208], "ζ = 9/8*": [28, 35, 49, 57, 68, 78, 85, 99, 112, 122, 126, 132, 134, 136, 150, 189, 191, 192, 197, 200, 207], "ζ = 3/2": [54, 65, 66, 83, 83, 90, 99, 104, 108, 115, 128, 134, 135, 152, 159, 190, 192, 193, 201, 202, 211]}, "(ζ, ζ, 0)": {"ζ = 0": [0, 0, 0, 64, 64, 66, 66, 111, 112, 130, 131, 131, 131, 131, 151, 190, 190, 195, 195, 197, 202], "ζ = 1/6*": [43, 55, 58, 65, 85, 88, 97, 103, 116, 122, 124, 126, 129, 140, 151, 190, 192, 193, 199, 203, 206], "ζ = 1/4": [54, 61, 74, 81, 90, 93, 96, 109, 114, 119, 126, 130, 133, 144, 164, 187, 190, 193, 203, 206, 208], "ζ = 1/3*": [60, 60, 81, 85, 94, 97, 103, 105, 110, 115, 127, 128, 141, 156, 161, 188, 190, 194, 203, 206, 209], "ζ = 1/2": [54, 65, 66, 83, 83, 90, 99, 104, 108, 115, 128, 134, 135, 152, 159, 190, 192, 193, 201, 202, 211]}, "(0, 0, ζ)": {"ζ = 0": [0, 0, 0, 64, 64, 66, 66, 111, 112, 130, 131, 131, 131, 131, 151, 190, 190, 195, 195, 197, 202], "ζ = 3/8*": [10, 10, 20, 60, 60, 70, 70, 108, 114, 128, 128, 130, 133, 133, 152, 189, 189, 195, 195, 197, 203], "ζ = 3/4*": [20, 20, 40, 54, 54, 74, 74, 100, 117, 126, 126, 131, 136, 136, 153, 189, 189, 196, 196, 196, 205], "ζ = 9/8*": [29, 29, 46, 46, 58, 77, 77, 89, 120, 124, 124, 132, 137, 137, 154, 189, 189, 195, 196, 196, 208], "ζ = 3/2": [37, 37, 39, 39, 73, 77, 78, 78, 121, 123, 123, 133, 138, 138, 154, 189, 189, 195, 196, 196, 208]}}, "density_of_states": {"bin_width_cm-1": 20, "percent_of_modes": [0, 1, 8, 10, 12, 14, 18, 6, 2, 17, 12]}, "mean_frequency_cm-1": 129, "mean_frequency_by_element_cm-1": {"Ni": 171, "Au": 82, "Sn": 120}, "debye_temperature_of_the_mean_frequency_K": 248, "widest_gap_cm-1": 17, "branch_groups": [{"branches": 15, "range_cm-1": [0, 168], "kinetic_energy_percent": {"Sn": 69, "Au": 19, "Ni": 12}}, {"branches": 6, "range_cm-1": [185, 211], "kinetic_energy_percent": {"Ni": 71, "Sn": 27}}], "zero_point_energy_meV_per_atom": 24.1, "vibrational_free_energy_meV_per_atom": {"50 K": 23, "100 K": 18, "200 K": -6, "298 K": -42, "600 K": -195, "1000 K": -458}, "vibrational_entropy_J_per_K_mol_atoms": {"50 K": 5.3, "100 K": 15.4, "200 K": 30.0, "298 K": 39.5, "600 K": 56.6, "1000 K": 69.2}, "isochoric_heat_capacity_J_per_K_mol_atoms": {"50 K": 10.1, "100 K": 18.6, "200 K": 23.0, "298 K": 24.0, "600 K": 24.7, "1000 K": 24.9}, "isochoric_specific_heat_at_298_K_J_per_g_K": 0.213, "mean_on_site_force_constant_N_per_m": {"Ni": 108, "Au": 96, "Sn": 114}, "rms_displacement_along_one_axis_at_298_K_Å": {"Ni": 0.087, "Au": 0.095, "Sn": 0.085}, "rms_displacement_along_one_axis_at_0_K_Å": {"Ni": 0.044, "Au": 0.035, "Sn": 0.037}, "rms_displacement_by_axis_at_298_K_Å": {"Ni": {"c": 0.08, "perpendicular to c": 0.09}, "Au": {"c": 0.075, "perpendicular to c": 0.104}, "Sn": {"c": 0.088, "perpendicular to c": 0.084}}}, "structure": {"cell": {"a": 4.236, "c": 26.616}, "sites": [["Ni", "6c", 0, 0, 0.0997], ["Au", "3a", 0, 0, 0], ["Sn", "6c", 0, 0, 0.2004], ["Sn", "6c", 0, 0, 0.3894]], "relaxed_in": "r²SCAN", "starting_structure": "a calculated one from the Materials Project"}, "ground_state": {"method": "r²SCAN", "program": "dft", "energy_above_hull_meV_per_atom": 0, "magnetic_order": "none"}, "notes_on_the_results": {"notes": ["The zone's boundary is listed only where a wave doubles the cell. The softest mode there has 75% of its kinetic energy on Sn and 25% on Ni, and moves the atoms mostly perpendicular to c."]}, "run_times": {"this_property": ["r²SCAN single point (7 atoms, 800 k-points): 16 s on 4 vCPUs (AMD EPYC).", "r²SCAN single point, 54 runs: from 25 s (7 atoms, 800 k-points) to 3.1 min (28 atoms, 200 k-points) on 16 vCPUs (AMD EPYC), summing to 84 min.", "phonopy, phonon spectrum and thermal properties from given force constants (7 atoms): 3 s on 4 vCPUs (AMD EPYC).", "phonopy, phonon density of states from given force constants (7 atoms): 2 s on 4 vCPUs (AMD EPYC).", "phonopy, phonon dispersion from given force constants (7 atoms): 2 s on 4 vCPUs (AMD EPYC).", "Together these used 22 vCPU-hours."]}}